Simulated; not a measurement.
{"formula": "Li", "space_group": "Im-3m", "property": "the elastic constants, and the bulk, shear and Young's moduli", "method": {"name": "small strains, starting from the crystal as relaxed in LAK", "program": "VASP 6.6.1", "run_in": "LAK", "as_run": ["VASP left the PAW compensation charge out of the functional (LNOAUGXC), except in each run's rough start in PBEsol.", "VASP strained the relaxed crystal, in LAK."], "by_quantity": ["elastic constant C₁₁, elastic constant C₁₂, elastic constant C₁₃, elastic constant C₃₃, elastic constant C₄₄, elastic constant C₆₆: LAK; from a calculation that gave no moduli"], "in_general": "The cell is strained slightly along each independent direction, its atoms are relaxed, and the elastic constants are read from the stresses, in the ground state's own method and magnetic order. The moduli are Hill's means for a dense polycrystal at 0 K. They say how a perfect crystal gives at first, and nothing of when it yields or breaks. Our DFT code, VASP or ABINIT gives the forces and stresses, and our own scripts fit the constants to them. Outside our DFT code they also relax the atoms, and they correct VASP's stress for its cutoff."}, "notes": ["VASP strained the relaxed crystal, in LAK."], "caution": "Some of these results are doubtful; see the notes after them.", "structure": {"cell": {"a": 3.471}, "sites": [["Li", "2a", 0, 0, 0]], "relaxed_in": "LAK", "starting_structure": "a measured one from the Crystallography Open Database"}, "values": {"bulk_modulus_in_GPa": null, "shear_modulus_in_GPa": null, "Young's_modulus_in_GPa": null}, "notes_on_the_results": {"notes": ["Elastic constants in GPa (atoms relaxed under strains of about 2%): C₁₁ = 12.9, C₁₂ = 12.1, C₄₄ = 11.5.", "Hill's mean would give a bulk modulus of 12.4 GPa and a shear modulus of 4.0 GPa. Those may be far off, and don't count as results, since a strain in the proportions ε₁ = ε₂ = −0.5, ε₃ = 1 costs too little to tell whether the crystal is mechanically stable.", "VASP left the PAW compensation charge out of the functional (LNOAUGXC), except in each run's rough start in PBEsol. The crystal was first relaxed again with that setting, which made its volume 1.7% larger. This calculation doesn't test the error that LNOAUGXC itself brings.", "Each strained cell's stress is from a further run on its relaxed atoms, which was restarted until that stress changed by under 0.004 GPa."]}, "run_times": {"this_calculation": ["VASP, LAK single point for the elastic constants, 3 runs (1 atom): from 20 s (6×6×6 k-mesh, light settings) to 11 min (27×27×27 k-mesh, restarted until its stress was steady) on 4 vCPUs, summing to 19 min.", "The learned potential PET-OMat, finite-difference Hessian to precondition DFT's relaxation for the elastic constants, 5 runs (1 atom): 2 to 17 s each on 4 vCPUs, summing to 43 s.", "VASP, LAK relaxation for the elastic constants, 3 runs (1 atom, 3 steps): from 60 s (13×13×13 k-mesh) to 3.1 min (18×18×18 k-mesh) on 4 vCPUs, summing to 6.3 min.", "VASP, LAK relaxation in a fixed cell for the elastic constants, 2 runs (1 atom, 27×27×27 k-mesh, 1 step): 5.0 to 6.0 min each on 4 vCPUs.", "Together these used 2.5 vCPU-hours."]}}